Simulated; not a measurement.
{"formula": "Ba4Se3", "space_group": "R-3m", "property": "one free layer's structure and bands, and the energy to peel it off the crystal", "method": {"name": "r²SCAN+rVV10", "program": "dft", "known_error": "In our tests its exfoliation energies lay within the wide scatter of measurements for three crystals and 35% under the one measurement for a fourth, and of gapless layers only graphene has been compared, whose work function it put 0.3 eV too low."}, "notes": ["The layer's values leave out spin–orbit coupling.", "The layer was relaxed with about 14 Å of vacuum between its images, keeping its symmetry, and wasn't tested for distortions or unstable vibrations. Its cell is converged to about 0.3% by its stress, with any steps made between relaxations in fixed cells.", "The space group and the ground state are the bulk crystal's, as are the sizes of the errors in the later notes, though their warnings about the method hold for the layer too."], "caution": "Some of these results are doubtful; see the notes after them.", "values": {"exfoliation_energy_meV_per_Å2": 51.1, "exfoliation_energy_meV_per_atom": 137, "layer_band_gap_eV": 0.0, "layer_states_at_fermi_level_per_eV_per_atom": 0.58, "layer_work_function_eV": 3.21, "layer_magnetic_order": "none", "layer_thickness_between_outermost_nuclei_Å": 11.5, "layer_strain_when_freed_percent": -0.9, "layer_spacing_in_the_crystal_Å": 15.46, "shortest_contact_between_layers_Å": 4.88}, "structure": {"free_layer": {"layer_group_in_its_standard_setting": "p-3m1", "cell": {"a": 4.608, "b": 4.608, "gamma": 120.0}, "columns": ["element", "x", "y", "height_Å"], "atoms": [["Ba", 0.0, 0.0, -5.748], ["Ba", 0.6667, 0.3333, -1.896], ["Ba", 0.3333, 0.6667, 1.896], ["Ba", 0.0, 0.0, 5.748], ["Se", 0.3333, 0.6667, -3.89], ["Se", 0.0, 0.0, 0.0], ["Se", 0.6667, 0.3333, 3.89]], "relaxed_in": "r²SCAN+rVV10"}, "bulk_crystal": {"cell": {"a": 4.648, "c": 46.374}, "sites": [["Ba", "6c", 0, 0, 0.1227], ["Ba", "6c", 0, 0, 0.374], ["Se", "3a", 0, 0, 0], ["Se", "6c", 0, 0, 0.2501]], "relaxed_in": "r²SCAN+rVV10", "starting_structure": "a calculated one from the Alexandria database"}}, "ground_state": {"method": "r²SCAN+rVV10", "program": "dft", "energy_above_hull_meV_per_atom": 45, "magnetic_order": "none"}, "notes_on_the_results": {"notes": ["Those differ slightly, which adds to the error of any difference between the runs, and can by itself fail a check.", "The shortest contact between the crystal's layers is Ba–Ba, which may be partly a chemical bond, unlike those in the van der Waals crystals of our tests."]}, "run_times": {"this_property": ["r²SCAN+rVV10 single point, 5 runs (7 atoms, 720 k-points): 15 to 24 s each on 16 vCPUs (AMD EPYC), summing to 89 s.", "r²SCAN+rVV10 single point, 2 runs (7 atoms, 144 k-points, cell with vacuum): 22 to 26 s each on 4 vCPUs (AMD EPYC).", "r²SCAN+rVV10 relaxation in a fixed cell, 3 runs (7 atoms, 144 k-points, cell with vacuum, 5 steps): 34 to 37 s each on 16 vCPUs (AMD EPYC), summing to 1.8 min.", "r²SCAN+rVV10 single point with band energies (7 atoms, 144 k-points, bands at 60 k-points, cell with vacuum): 15 s on 16 vCPUs (AMD EPYC).", "Together these used 59 vCPU-minutes."]}}